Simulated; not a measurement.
{"formula": "Na2Ag2PuSe4", "space_group": "C2/m", "property": "orbital make-up of the electronic states", "method": {"name": "r²SCAN, with Löwdin's projections of the states", "program": "our DFT code", "known_error": "In our tests on 61 crystals, our DFT code and VASP agreed within 0.05 eV on a centre and 1 point on a share nine times in ten, but another choice of orbitals often changes a share by 10 to 60% of itself, and typically moves a centre by 0.1 eV, or by 0.3 for an early metal's d and 0.7 for a metal's p."}, "notes": ["Our DFT code projects the states on free atoms' orbitals, made orthogonal by Löwdin's method, and our own script averages over energy, so counts and shares are approximate.", "A shell's centre is the mean energy of the middle 80% of its filled states, over all its element's atoms, and its marks are the means around their 10% and 90% points. Its count includes its share of the bonds, so a formally empty shell has one too.", "Energies are from the valence-band top, and states are counted down to −12 eV, or −17 for Pu 6d and Se 4p. A shell may have gaps between its marks, so its centre is a mean and needn't be a level. Weight in a distant band can pull a mark far out, and the centre too.", "In reality the 5f states of Pu are much changed by spin–orbit coupling and by correlation, which are left out, so their figures are only a rough guide.", "The shares of the highest filled and the lowest empty state are means over any states that are degenerate with them. Those within 0.3 eV can differ, since a flatter band nearby can outweigh that state.", "The rest of the states lies in shells that aren't named, such as most elements' outer s, or in no orbital, as between the atoms. Most metals' empty p shells aren't projected on, so their neighbours' counts and shares take in part of that weight.", "The d shell of Pu is wide enough to take in part of the neighbours' states, so its weight in the filled states can be too high.", "These states are calculated without spin–orbit coupling, which would split Se 4p.", "The remaining notes are on the crystal's structure and ground state.", "A partly filled 5f shell has several states in r²SCAN, and a calculation can end in one that is up to 0.1 eV per atom above the lowest, with another gap and another ranking of the magnetic orders.", "r²SCAN puts the filled 5f levels of plutonium too high and the empty ones too low, so the real gap may be much wider than r²SCAN's.", "r²SCAN can choose the wrong magnetic order, or give one to a crystal that really has none."], "caution": "The crystal's structure or ground state is in some doubt; see the notes after the results.", "values": {"filled_shells": {"Ag 4d": {"electrons_per_atom": 9.8, "centre_eV": -3.89, "lower_mark_eV": -4.8, "upper_mark_eV": -1.9}, "Pu 6d": {"electrons_per_atom": 2.4, "centre_eV": null, "lower_mark_eV": null, "upper_mark_eV": -1.4}, "Pu 5f": {"electrons_per_atom": 5.2, "centre_eV": -1.44, "lower_mark_eV": -2.3, "upper_mark_eV": -0.6}, "Se 4p": {"electrons_per_atom": 4.7, "centre_eV": -2.29, "lower_mark_eV": -4.4, "upper_mark_eV": -0.7}}, "shares_within_0.3_eV_of_the_valence_band_top_percent": {"Se 4p": 58, "Pu 5f": 23, "Ag 4d": 15, "Pu 6d": 2, "the rest": 2}, "shares_within_0.3_eV_of_the_conduction_band_bottom_percent": {"Pu 5f": 77, "Se 4p": 17, "Ag 4d": 2, "Pu 6d": 1, "the rest": 2}, "shares_of_the_highest_filled_state_percent": {"Se 4p": 54, "Pu 5f": 30, "Ag 4d": 15, "the rest": 1}, "shares_of_the_lowest_empty_state_percent": {"Pu 5f": 99}}, "structure": {"cell": {"a": 15.019, "b": 4.18, "c": 7.689, "beta": 115.11}, "sites": [["Na", "4i", 0.1409, 0, 0.5557], ["Ag", "4i", 0.32, 0, 0.016], ["Pu", "2a", 0, 0, 0], ["Se", "4i", 0.209, 0, 0.2262], ["Se", "4i", 0.4946, 0, 0.74]], "relaxed_in": "r²SCAN", "starting_structure": "a calculated one from the Alexandria database"}, "ground_state": {"method": "r²SCAN", "program": "our DFT code", "energy_above_hull_meV_per_atom": 13, "magnetic_order": "antiferromagnetic"}, "notes_on_the_results": {"notes": ["Part of Pu 6d lies far down, among the s bands, which pull its lower mark down to −12.5 eV, and can pull its centre too, which comes out at −4.29 eV, so neither is given as a value.", "The remaining notes are on the crystal's structure and ground state.", "The ground state's moments on plutonium are the spins alone, without the orbital moments that spin–orbit coupling brings. The real moments on plutonium, and their order, may be quite different, or they may vanish.", "The ground state's band edges weren't searched for again with spin–orbit coupling, so its gap with that may be too wide."]}, "run_times": {"this_property": ["Our DFT code, r²SCAN single point with density of states (18 atoms, 8×8×8 k-mesh, 14×14×14 k-mesh for the density of states, spin-polarised): 14 min on 16 vCPUs (Intel Xeon)."]}}